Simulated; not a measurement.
{"title": "Selective deposition: MoCl₅ [molybdenum pentachloride] on a layer of the inhibitor tBuCOOH [pivalic acid] on amorphous SiO₂ with 4.1 OH per nm²", "layer": {"each_molecule_binds_by": "tBuCOOH + OH* → C₅H₉O₂* + H₂O", "molecules_in_the_full_cell": 4, "molecules_per_nm2": 2.8, "note": "The layer is taken as given here, whether or not it would form and last at a process's temperature."}, "notation": "A star marks what is bound to the surface, and an inhibitor's group is written as its formula in square brackets.", "series": [{"series": "Selective deposition: MoCl₅ [molybdenum pentachloride] on a layer of tBuCOOH [pivalic acid] on each surface", "what_changes": "the surface"}, {"series": "Selective deposition: each precursor on a layer of tBuCOOH [pivalic acid] on amorphous SiO₂ with 4.1 OH per nm²", "what_changes": "the precursor"}, {"series": "Selective deposition: MoCl₅ [molybdenum pentachloride] on a layer of each inhibitor on amorphous SiO₂ with 4.1 OH per nm²", "what_changes": "the inhibitor"}], "method": {"slab": "The slab was cut from a glass that the learned potential PET-MAD-S 1.6 quenched from the melt, and that r²SCAN+rVV10 relaxed to zero stress. Its lower part is held, and the cut bonds there are capped with H or OH. That potential chose which silanols to condense, and annealed the top, and r²SCAN+rVV10 then chose among several forms. Learned potentials proposed the layer's packing. For this record DFT relaxed all but the 34 held atoms of the slab's 157 (Si₂₉C₂₀H₄₄O₆₄), in a periodic cell of 12.05 by 12.04 Å at 91° (1.45 nm²) that is 30 Å high. Those atoms and that height are the full layer's.", "dft": "Plane-wave PAW DFT, with a cutoff of 540 eV (around which the plane waves fade out), the Γ point alone, Gaussian smearing of 0.01 eV and a dipole correction. Each gas is one molecule in a box, at the same cutoff. Structures were converged on r²SCAN+rVV10's own forces, to 0.05 eV/Å, or at worst 0.1, unless a doubt says otherwise, by our optimiser, in which a learned potential only chooses the next point. Each energy is then a single point with a search for lower electronic states, magnetic ones included. The values in HSE06-D3(BJ), optB88-vdW and rev-vdW-DF2 are such single points on r²SCAN+rVV10's structures, and not those methods' own minima or saddles.", "search": "The structures were proposed by the potential PET-MAD (PET-MAD-S 1.6, learned from r²SCAN without spin), with D3(BJ) added. For binding, the whole precursor was dropped on the layer from up to 32 starts, and the lowest were briefly annealed with the layer. A reaction's own start counts as bound too, unless the potential's way in to it has a hump that would hinder it. A lower start behind such a hump is noted, or listed as a reaction if it binds by over 1.8 eV. Each search's energies count from the lowest, in DFT, of a few forms of the layer alone, among them any lower one that it had itself made. These reactions were searched, unless a note says otherwise: the sort that is fastest on the clean face and up to two others, at the roomiest places that the layer leaves, and the likeliest of a few sorts of attack on the inhibitor. For each, the precursor was lowered into the layer from up to 32 starts, held with its bonds half made, and annealed. The lowest structures were climbed to saddles, or scanned along those bonds. Where the top was low, the precursor was also drawn back out by stages, to look for a higher point on its way in. DFT then converged the best path's top and its products, but didn't follow the path between them. A saddle has a negative curvature in DFT along the reacting bonds, and may have soft unstable motions besides. Where none was reached, the top is a structure that springs held, without the springs' energy, which can lie above or below the true saddle. Where the way in has a top too, the values are for the one whose free energy at 500 K is estimated to be higher, and each rate takes whichever is higher by its own method and temperature. A second learned potential also annealed some of the best structures, and its structure is used where DFT found that clearly lower. A lower pose or path, or another reaction altogether, may exist.", "warnings": "The optimiser's points go through the program's interface for dynamics, which can warn of a trajectory's energy whenever the search jumps to an unrelated structure. A real change of electronic state at a given structure shows against its single point, and is then listed as a doubt.", "states": "All of these are r²SCAN+rVV10's, unless a key names another method. An atom's number is its place in the cell, and a bonded neighbour is any atom within about 1.3 times the sum of the covalent radii, which at a saddle can be a mere contact. Energies count from the surface before the step, with any arriving gas far away. Atoms' moments are Hirshfeld's. A slab's gap and edges are those of the whole thin slab at its k-points, surface states and underside included, so they aren't the material's own. The dipole is the whole cell's, and is positive where its positive end is on top. The room above a site is the mean distance to the inhibitors' nearest heavy atom from points 1.5, 3 and 4.5 Å above it, each counted up to 6 Å. Positions are those of the precursor and the atoms that hold it, with the vacuum along +z.", "rates": "Rates are by transition-state theory, from each named method's energies on r²SCAN+rVV10's structures, with a value for each temperature. The spread is the range of the methods' logarithms. rev-vdW-DF2 and optB88-vdW are close kin, so their agreement shows little. Gases are ideal, with their translation, rigid rotation, symmetry number and spin. Calculated vibrations are r²SCAN+rVV10's harmonic ones, of the whole molecule and of the surface's light atoms that it engages. A small imaginary one counts as real, and any under 50 cm⁻¹ is raised to that. Vibrations from the clean face are r²SCAN+rVV10's harmonic ones for the same sort of state without the inhibitor, so they leave out any entropy that crowding takes. Estimated vibrations come from a rule of ours, which turns a gas's rigid motions into soft vibrations and is fitted to calculated ones, so their prefactors are only typical ones. On 919 calculated states, most of them outside that fit, it misses the free energy's thermal part by 12% on average (about 13-fold in a rate at 280 °C), and by far more with bulky ligands, so it's shifted to match a like calculated state where there is one. Every site is taken to cover 0.2 nm², to match the calculated one, to ignore its neighbours and to trap each molecule that strikes it while it's empty. Desorption follows from that by detailed balance. “At once” marks a constant over kT/h, about 10¹³ s⁻¹, where this theory fails and no spread is given. A reaction's rate is how fast an unreacted site is converted for good, if that were its only reaction. A product can fall back until its by-product leaves, or until a further step uses it up, which is assumed to take a second. Only the time that a site spends unreacted is counted, so a rate can exceed that step's. The rate includes the wait for a molecule, so it can't exceed the collisions, and methods that all reach that limit may still differ on the barrier. Tunnelling, other conformers and a weakly bound molecule's free gliding are left out, so the spread isn't the whole error. These are single steps on an ideal face, and not rates of growth."}, "known_errors": ["This method's transition states missed our check against measurements: r²SCAN+rVV10 put 18 of 19, mostly of small molecules on silicon and metals, lower against the gas than experiments do, and was off by 0.38 eV on average (76% of their mean size, or 3.7 decades in a rate at 250 °C), and rev-vdW-DF2 by 0.30 eV (59%). A second check judged r²SCAN+rVV10's mean errors by pass marks that we fixed beforehand. Its measurements are mostly of small molecules, and its desorptions mostly of weakly bound ones, near 200 K. The 55 free-energy barriers to desorption from metals were 22% off, mostly too high, which passes, but is no better than guessing one value for all (rev-vdW-DF2 was 30% off, mostly too low, and misses). Without Au and Ag r²SCAN+rVV10's error is 32%, which would miss. The 31 on bare oxides and graphite were 18% off, which passes (rev-vdW-DF2 was 29% off, and misses). The 20 prefactors of desorption were 1.5 decades off, mostly too high, which only just passes, but is no better than guessing one value for all. The 16 free-energy barriers to a first reaction on metals were 26% off, mostly too low, which misses (rev-vdW-DF2 was 26% off, mostly too low, and misses). The 14 free-energy barriers to a layer's decomposition on metals were 51% off, mostly too high, which misses, and is no better than guessing one value for all (rev-vdW-DF2 was 50% off, and misses). The worst was four times too high, in a perfect layer that left its fragments no free site, and 3 more layers gave no value. The 10 chances that a precursor reacts at a collision were 4.2 decades off, too high in 8, which misses, and is no better than guessing one value for all (rev-vdW-DF2 was 4.0 decades off, too high in 8, and misses). About half of those references are our estimates from the dose that saturates a face, whereas the calculation is for its best site. The 12 chances that H₂ or CH₄ reacts at a collision with a metal were 1.6 decades off, too high in 12, which passes (rev-vdW-DF2 was 1.0 decades off, too high in 10, and passes). The 43 full layers' densities were 27% off, which misses. On metals the outcome was right for 42 of 43 molecules that react on heating, and 18 of 27 that leave whole, which misses. Another 5 of its slowest cases hadn't ended. No rate was checked for a precursor of Mo, Ru or Hf, on a native oxide, or for any precursor on a layer.", "The layer is one packing in a small periodic cell, on an ideal slab, and a missing molecule repeats in every cell. A real layer has a range of gaps, and boundaries and dirt, and can spread aside to make room. A co-reactant can also change it, as by hydrolysing a silane's remaining ligands. So these numbers don't say whether a real film grows. No barrier in a layer has been checked against a measurement.", "Forty cases on layers were searched again, from another seed and with twice the effort. In r²SCAN+rVV10, 76 bound states moved by 0.06 eV on average (5% of the binding), and three were lower by 0.2 to 0.9 eV. 126 reactions' tops moved by 0.15 eV (13% of their mean distance from the gas's level): 12 were lower by 0.2 to 1.3 eV, and 14 higher by 0.2 to 1.0. So the fastest rate at 250 °C moved over a hundredfold on 17 of 75 faces. Both searches share their potentials and their rules for sites, and can miss the same path.", "Outside the rates, energies are electronic ones, extrapolated to no smearing, with no zero-point, thermal or entropy terms and no spin–orbit coupling. They hold for this slab and coverage, and the slab's size wasn't varied for this case.", "These are calculated steps on ideal slabs, and no forecast of whether or where a film grows, even where the methods agree. A rule that we built on such steps called 22 of 50 published cases of selective deposition rightly (44%), where always saying “no selectivity” gets 25.", "The SiO₂ slab isn't in its lowest form. The values here count from the slab as it was prepared, unless they say otherwise."], "doubts": ["This is one patch of 1.5 nm² of one glass, whose sites differ from each other and from other patches'. It has strained small rings, and hollows about 5 Å deep."], "on_the_full_layer": {"the_layer_alone": {"room_above_the_roomiest_site_Å": 3.4, "gap_eV": {"r²SCAN+rVV10": 5.18, "HSE06-D3(BJ)": 6.57}, "band_edges_from_the_vacuum_eV": {"r²SCAN+rVV10": {"highest_filled": -6.33, "lowest_empty": -1.15}, "HSE06-D3(BJ)": {"highest_filled": -7.2, "lowest_empty": -0.63}}, "dipole_e_Å": 0.52}, "binding": {"value": {"quantity": "adsorption energy of the whole precursor, which is negative where it binds", "eV": {"r²SCAN+rVV10": -0.93, "HSE06-D3(BJ)": -0.97, "optB88-vdW": -1.11, "rev-vdW-DF2": -0.76}, "agreement": "The slab's 4 methods with dispersion agree on the sign, and span 0.35 eV, or 38% of r²SCAN+rVV10's value."}, "held_by": "bonding of its Mo to an inhibitor's O and hydrogen bonding of its Cl to the face's H", "shortest_distances_Å": {"its Cl to the face's H": 2.25, "its Mo to an inhibitor's O": 2.11}, "height_of_its_Mo_above_the_undisturbed_layer's_highest_heavy_atom_Å": -1.4, "bader_charge_of_the_bound_molecule_e": -0.12}, "reactions": [{"sort": "exchange of its Cl with the face's O–H", "equation": "O–H* + MoCl₅ → O–MoCl₄* + HCl", "outcome": "DFT converged a saddle, which in the learned potential leads from the whole precursor to the products. On the way in between the inhibitors, the potential found no hump that lay above both its own top of the reaction and a level 1.1 eV under the gas.", "values": [{"quantity": "energy of the saddle, from the layer and the gas apart", "eV": {"r²SCAN+rVV10": 0.96, "HSE06-D3(BJ)": 1.0, "optB88-vdW": 0.76, "rev-vdW-DF2": 1.14}, "agreement": "The slab's 4 methods with dispersion agree on the sign, and span 0.38 eV, or 40% of r²SCAN+rVV10's value."}, {"quantity": "barrier, from the bound precursor to the saddle", "eV": {"r²SCAN+rVV10": 1.88, "HSE06-D3(BJ)": 1.97, "optB88-vdW": 1.88, "rev-vdW-DF2": 1.9}, "agreement": "The slab's 4 methods with dispersion span 0.09 eV, or 5% of r²SCAN+rVV10's value."}, {"quantity": "that top less the same reaction's on the clean face, each from its own reactants apart, in its own cell and at its own best site, which needn't be the same one", "eV": {"r²SCAN+rVV10": 1.37, "HSE06-D3(BJ)": 1.51, "optB88-vdW": 1.38, "rev-vdW-DF2": 1.45}, "agreement": "The slab's 4 methods with dispersion agree on the sign, and span 0.14 eV, or 10% of r²SCAN+rVV10's value."}, {"quantity": "reaction energy with all the products on the surface, from the layer and the gas apart", "eV": {"r²SCAN+rVV10": -0.58, "HSE06-D3(BJ)": -0.7, "optB88-vdW": -0.77, "rev-vdW-DF2": -0.37}, "agreement": "The slab's 4 methods with dispersion agree on the sign, and span 0.40 eV, or 69% of r²SCAN+rVV10's value."}, {"quantity": "reaction energy with its last product in the gas, from the layer and the gas apart", "eV": {"r²SCAN+rVV10": -0.3, "HSE06-D3(BJ)": -0.42, "optB88-vdW": -0.45, "rev-vdW-DF2": -0.12}, "agreement": "The slab's 4 methods with dispersion agree on the sign, and span 0.33 eV, or 110% of r²SCAN+rVV10's value."}], "states": [{"state": "the reaction's top", "energy_eV": 0.96, "lengths_Å": {"H91–Cl160": 1.34, "Mo158–O90": 2.03, "O90–H91": 1.56, "Mo158–Cl160": 2.61}, "height_of_its_Mo_above_the_undisturbed_layer's_highest_heavy_atom_Å": -2.6, "bonded_neighbours_Å": {"O90": "Si69 1.63, Mo158 2.03", "H91": "Cl160 1.34", "Mo158": "O90 2.03, O116 2.20, Cl159 2.28, Cl162 2.34, Cl161 2.36, Cl163 2.43, Cl160 2.61", "Cl160": "H91 1.34, Mo158 2.61"}, "bader_charges_e": {"O90": -1.4, "H91": 0.44, "Mo158": 2.22, "Cl160": -0.33}, "moments_muB": {"cell": 1.0, "Mo158": 0.84}, "gap_eV": {"r²SCAN+rVV10": 0.62, "HSE06-D3(BJ)": 1.82}, "dipole_e_Å": -0.24}, {"state": "the products on the surface", "energy_eV": -0.58, "lengths_Å": {"H91–Cl160": 1.29, "Mo158–O90": 1.85, "O90–H91": 4.91, "Mo158–Cl160": 4.49}, "height_of_its_Mo_above_the_undisturbed_layer's_highest_heavy_atom_Å": -2.9, "bonded_neighbours_Å": {"O90": "Si69 1.65, Mo158 1.85", "H91": "Cl160 1.29", "Mo158": "O90 1.85, O116 2.26, Cl159 2.26, Cl162 2.32, Cl161 2.33, Cl163 2.34", "Cl160": "H91 1.29"}, "bader_charges_e": {"O90": -1.28, "H91": 0.32, "Mo158": 2.3, "Cl160": -0.34}, "moments_muB": {"cell": 1.0, "Mo158": 0.8}, "gap_eV": {"r²SCAN+rVV10": 0.87, "HSE06-D3(BJ)": 2.09}, "dipole_e_Å": -0.29}, {"state": "the surface without what leaves", "energy_eV": -0.3, "lengths_Å": {"Mo158–O90": 1.85}, "height_of_its_Mo_above_the_undisturbed_layer's_highest_heavy_atom_Å": -2.9, "bonded_neighbours_Å": {"O90": "Si69 1.65, Mo158 1.85", "Mo158": "O90 1.85, O116 2.27, Cl159 2.27, Cl163 2.30, Cl161 2.33, Cl162 2.33"}, "bader_charges_e": {"O90": -1.28, "Mo158": 2.3}, "moments_muB": {"cell": 1.0, "Mo158": 0.79}, "gap_eV": {"r²SCAN+rVV10": 0.84, "HSE06-D3(BJ)": 2.05}, "dipole_e_Å": -0.1}]}, {"sort": "an attack at the O that anchors the inhibitor, with a ligand going to the face's Si", "equation": "[C₅H₉O₂]* + MoCl₅ → Cl* + [C₅H₉O₂]MoCl₄", "outcome": "DFT converged a saddle, which in the learned potential leads from the whole precursor to the products. On the way in between the inhibitors, the potential found no hump that lay above both its own top of the reaction and a level 1.1 eV under the gas.", "doubts": ["Some of these results are doubtful; see the notes after them."], "values": [{"quantity": "energy of the saddle, from the layer and the gas apart", "eV": {"r²SCAN+rVV10": 0.12, "HSE06-D3(BJ)": 0.1, "optB88-vdW": -0.12, "rev-vdW-DF2": 0.17}, "agreement": "The slab's 4 methods with dispersion disagree on the sign, and span 0.29 eV, or 242% of r²SCAN+rVV10's value."}, {"quantity": "barrier, from the bound precursor to the saddle", "eV": {"r²SCAN+rVV10": 1.05, "HSE06-D3(BJ)": 1.07, "optB88-vdW": 1.0, "rev-vdW-DF2": 0.93}, "agreement": "The slab's 4 methods with dispersion span 0.14 eV, or 13% of r²SCAN+rVV10's value."}, {"quantity": "reaction energy with all the products on the surface, from the layer and the gas apart", "eV": {"r²SCAN+rVV10": -0.83, "HSE06-D3(BJ)": -0.76, "optB88-vdW": -1.04, "rev-vdW-DF2": -0.74}, "agreement": "The slab's 4 methods with dispersion agree on the sign, and span 0.30 eV, or 36% of r²SCAN+rVV10's value."}, {"quantity": "reaction energy with its last product in the gas, from the layer and the gas apart", "eV": {"r²SCAN+rVV10": -0.17, "HSE06-D3(BJ)": -0.07, "optB88-vdW": -0.01, "rev-vdW-DF2": -0.19}, "agreement": "The slab's 4 methods with dispersion agree on the sign, and span 0.18 eV, or 106% of r²SCAN+rVV10's value."}], "notes": ["HSE06-D3(BJ)'s values are less sure, since the program warned of the products on the surface and the molecule that leaves (dispersion reference change)."], "states": [{"state": "the reaction's top", "energy_eV": 0.12, "lengths_Å": {"Mo158–O131": 3.59, "Cl159–Si79": 2.23, "Mo158–Cl159": 2.63, "O131–Si79": 2.1}, "height_of_its_Mo_above_the_undisturbed_layer's_highest_heavy_atom_Å": -0.7, "bonded_neighbours_Å": {"Si79": "O80 1.62, O70 1.63, O68 1.66, O131 2.10, Cl159 2.23", "O131": "C130 1.24, Si79 2.10", "Mo158": "O132 1.93, Cl163 2.25, Cl162 2.26, Cl161 2.30, Cl160 2.33, Cl159 2.63", "Cl159": "Si79 2.23, Mo158 2.63"}, "bader_charges_e": {"Si79": 3.26, "O131": -1.29, "Mo158": 2.2, "Cl159": -0.68}, "moments_muB": {"cell": 1.0, "Mo158": 0.79}, "gap_eV": {"r²SCAN+rVV10": 0.58, "HSE06-D3(BJ)": 1.75}, "dipole_e_Å": 0.13}, {"state": "the products on the surface", "energy_eV": -0.83, "lengths_Å": {"Mo158–O131": 2.09, "Cl159–Si79": 2.02, "Mo158–Cl159": 4.37, "O131–Si79": 5.83}, "height_of_its_Mo_above_the_undisturbed_layer's_highest_heavy_atom_Å": 0.1, "bonded_neighbours_Å": {"Si79": "O70 1.60, O80 1.63, O68 1.64, Cl159 2.02", "O131": "C130 1.28, Mo158 2.09", "Mo158": "O131 2.09, O132 2.10, Cl161 2.24, Cl163 2.25, Cl160 2.31, Cl162 2.33, C130 2.50", "Cl159": "Si79 2.02"}, "bader_charges_e": {"Si79": 3.28, "O131": -1.15, "Mo158": 2.23, "Cl159": -0.78}, "moments_muB": {"cell": 1.0, "Mo158": 0.8}, "gap_eV": {"r²SCAN+rVV10": 0.7, "HSE06-D3(BJ)": 1.85}, "dipole_e_Å": -0.12}, {"state": "the surface without what leaves", "energy_eV": -0.17, "lengths_Å": {"Cl159–Si79": 2.04}, "bonded_neighbours_Å": {"Si79": "O70 1.61, O80 1.63, O68 1.64, Cl159 2.04", "Cl159": "Si79 2.04"}, "bader_charges_e": {"Si79": 3.28, "Cl159": -0.79}, "gap_eV": {"r²SCAN+rVV10": 5.17, "HSE06-D3(BJ)": 6.56}, "dipole_e_Å": 0.29}], "positions_Å": {"the reaction's top": "O68 11.79 6.03 13.48; O70 9.84 6.84 14.73; Si79 11.42 6.53 15.02; O80 12.20 7.91 15.38; C130 13.82 4.90 16.36; O131 13.10 5.35 15.46; O132 13.43 4.84 17.61; Mo158 12.70 6.01 18.96; Cl159 10.84 5.96 17.10; Cl160 13.97 7.66 17.93; Cl161 11.61 4.18 19.83; Cl162 14.26 5.86 20.59; Cl163 11.30 7.51 19.88"}, "notes_on_the_results": {"doubts": ["Its saddle is so flat that the precursor's and the reacting atoms' vibrations show no unstable mode, so it may be only a shoulder."]}}], "not_searched": ["The clean face's reaction MoCl₅ → MoCl₄* + Cl* wasn't searched here."], "rates": {"celsius": [250, 400, 550], "gas_pressure_Pa": 10, "log10_collisions_with_a_site_per_second": [4.1, 4.1, 4.0], "the_whole_molecule": {"vibrations": "estimated", "entropy_of_adsorption_J_per_mol_K_at_400_C_and_1_bar": -186, "desorption": {"log10_prefactor_per_second_at_400_C": 17.6, "arrhenius_activation_energy_eV_at_400_C": {"r²SCAN+rVV10": 0.86, "rev-vdW-DF2": 0.7, "optB88-vdW": 1.05, "HSE06-D3(BJ)": 0.91}, "log10_rate_constant_per_second": {"r²SCAN+rVV10": [9.2, 11.1, 12.3], "rev-vdW-DF2": [10.8, 12.3, "at once"], "optB88-vdW": [7.4, 9.7, 11.1], "HSE06-D3(BJ)": [8.8, 10.8, 12.0], "spread": [3.4, 2.6, null]}}, "log10_share_of_sites_taken_if_it_did_not_react": {"r²SCAN+rVV10": [-5.1, -7.0, -8.2], "rev-vdW-DF2": [-6.7, -8.3, -9.2], "optB88-vdW": [-3.3, -5.6, -7.1], "HSE06-D3(BJ)": [-4.7, -6.7, -7.9], "spread": [3.4, 2.7, 2.1]}}, "reactions": [{"equation": "O–H* + MoCl₅ → O–MoCl₄* + HCl", "vibrations": "from the clean face and estimated", "over_its_transition_state_from_the_bound_molecule": {"log10_prefactor_per_second_at_400_C": 13.2, "log10_rate_constant_per_second": {"r²SCAN+rVV10": [-5.0, -0.9, 1.6], "rev-vdW-DF2": [-5.1, -1.1, 1.5], "optB88-vdW": [-4.9, -0.9, 1.7], "HSE06-D3(BJ)": [-5.8, -1.6, 1.1], "spread": [0.9, 0.7, 0.6]}}, "log10_rate_per_site_per_second_if_it_were_the_only_reaction": {"r²SCAN+rVV10": [-10.0, -7.9, -6.6], "rev-vdW-DF2": [-11.8, -9.3, -7.7], "optB88-vdW": [-8.1, -6.5, -5.4], "HSE06-D3(BJ)": [-10.4, -8.2, -6.8], "spread": [3.7, 2.8, 2.3]}}, {"equation": "[C₅H₉O₂]* + MoCl₅ → Cl* + [C₅H₉O₂]MoCl₄, where the inhibitor's group is in square brackets", "vibrations": "estimated", "over_its_transition_state_from_the_bound_molecule": {"log10_prefactor_per_second_at_400_C": 13.2, "arrhenius_activation_energy_eV_at_400_C": {"r²SCAN+rVV10": 1.11, "rev-vdW-DF2": 0.99, "optB88-vdW": 1.05, "HSE06-D3(BJ)": 1.12}, "log10_rate_constant_per_second": {"r²SCAN+rVV10": [2.6, 4.9, 6.4], "rev-vdW-DF2": [3.7, 5.8, 7.2], "optB88-vdW": [3.1, 5.3, 6.8], "HSE06-D3(BJ)": [2.4, 4.8, 6.3], "spread": [1.3, 1.0, 0.9]}}, "log10_reverse_rate_constant_per_second": {"r²SCAN+rVV10": [3.5, 5.7, 7.0], "rev-vdW-DF2": [3.8, 5.9, 7.2], "optB88-vdW": [3.8, 5.9, 7.2], "HSE06-D3(BJ)": [4.4, 6.3, 7.6], "spread": [0.9, 0.6, 0.6]}, "desorption_of_its_by_product": {"log10_rate_constant_per_second": {"r²SCAN+rVV10": ["at once", "at once", "at once"], "rev-vdW-DF2": ["at once", "at once", "at once"], "optB88-vdW": [10.4, 12.5, "at once"], "HSE06-D3(BJ)": ["at once", "at once", "at once"]}}, "log10_chance_that_a_colliding_molecule_reacts_before_it_leaves": {"r²SCAN+rVV10": [-6.6, -6.2, -5.8], "rev-vdW-DF2": [-7.1, -6.5, -6.1], "optB88-vdW": [-4.3, -4.4, -4.3], "HSE06-D3(BJ)": [-6.4, -6.0, -5.7], "spread": [2.8, 2.1, 1.8]}, "log10_rate_per_site_per_second_if_it_were_the_only_reaction": {"r²SCAN+rVV10": [-2.5, -2.1, -1.8], "rev-vdW-DF2": [-3.0, -2.5, -2.1], "optB88-vdW": [-0.2, -0.3, -0.3], "HSE06-D3(BJ)": [-2.3, -1.9, -1.6], "spread": [2.8, 2.2, 1.8]}}]}}, "on_the_layer_with_one_molecule_missing": {"the_layer_alone": {"room_above_the_roomiest_site_Å": 4.3, "gap_eV": {"r²SCAN+rVV10": 5.1, "HSE06-D3(BJ)": 6.26}, "band_edges_from_the_vacuum_eV": {"r²SCAN+rVV10": {"highest_filled": -6.59, "lowest_empty": -1.48}, "HSE06-D3(BJ)": {"highest_filled": -7.46, "lowest_empty": -1.2}}, "dipole_e_Å": -0.13}, "binding": {"value": {"quantity": "adsorption energy of the whole precursor, which is negative where it binds", "eV": {"r²SCAN+rVV10": -1.04, "HSE06-D3(BJ)": -1.12, "optB88-vdW": -1.19, "rev-vdW-DF2": -0.87}, "agreement": "The slab's 4 methods with dispersion agree on the sign, and span 0.32 eV, or 31% of r²SCAN+rVV10's value."}, "held_by": "bonding of its Mo to an inhibitor's O and hydrogen bonding of its Cl to the face's H", "shortest_distances_Å": {"its Cl to the face's H": 2.19, "its Mo to an inhibitor's O": 2.13}, "height_of_its_Mo_above_the_undisturbed_layer's_highest_heavy_atom_Å": -1.3, "bader_charge_of_the_bound_molecule_e": -0.09}, "reactions": [{"sort": "exchange of its Cl with the face's O–H", "equation": "O–H* + MoCl₅ → O–MoCl₄* + HCl", "outcome": "DFT converged a saddle, which in the learned potential leads from the whole precursor to the products. On the way in between the inhibitors, the potential found no hump that lay above both its own top of the reaction and a level 1.1 eV under the gas.", "values": [{"quantity": "energy of the saddle, from the layer and the gas apart", "eV": {"r²SCAN+rVV10": 0.05, "HSE06-D3(BJ)": 0.01, "optB88-vdW": -0.13, "rev-vdW-DF2": 0.18}, "agreement": "The slab's 4 methods with dispersion disagree on the sign, and span 0.31 eV, about a value near zero."}, {"quantity": "barrier, from the bound precursor to the saddle", "eV": {"r²SCAN+rVV10": 1.1, "HSE06-D3(BJ)": 1.13, "optB88-vdW": 1.06, "rev-vdW-DF2": 1.05}, "agreement": "The slab's 4 methods with dispersion span 0.08 eV, or 7% of r²SCAN+rVV10's value."}, {"quantity": "that top less the same reaction's on the clean face, each from its own reactants apart, in its own cell and at its own best site, which needn't be the same one", "eV": {"r²SCAN+rVV10": 0.47, "HSE06-D3(BJ)": 0.52, "optB88-vdW": 0.49, "rev-vdW-DF2": 0.49}, "agreement": "The slab's 4 methods with dispersion agree on the sign, and span 0.05 eV, or 11% of r²SCAN+rVV10's value."}, {"quantity": "reaction energy with all the products on the surface, from the layer and the gas apart", "eV": {"r²SCAN+rVV10": -0.36, "HSE06-D3(BJ)": -0.46, "optB88-vdW": -0.55, "rev-vdW-DF2": -0.2}, "agreement": "The slab's 4 methods with dispersion agree on the sign, and span 0.35 eV, or 97% of r²SCAN+rVV10's value."}, {"quantity": "reaction energy with its last product in the gas, from the layer and the gas apart", "eV": {"r²SCAN+rVV10": -0.03, "HSE06-D3(BJ)": -0.23, "optB88-vdW": -0.17, "rev-vdW-DF2": 0.07}, "agreement": "The slab's 4 methods with dispersion disagree on the sign, and span 0.30 eV."}], "states": [{"state": "the reaction's top", "energy_eV": 0.05, "lengths_Å": {"H95–Cl146": 1.46, "Mo144–O94": 2.0, "O94–H95": 1.32, "Mo144–Cl146": 2.66}, "height_of_its_Mo_above_the_undisturbed_layer's_highest_heavy_atom_Å": -2.0, "bonded_neighbours_Å": {"O94": "Si79 1.65, Mo144 2.00", "H95": "Cl146 1.46", "Mo144": "O94 2.00, Cl147 2.24, Cl149 2.24, Cl148 2.31, Cl145 2.32, Cl146 2.66", "Cl146": "H95 1.46, Mo144 2.66"}, "bader_charges_e": {"O94": -1.39, "H95": 0.51, "Mo144": 2.2, "Cl146": -0.47}, "moments_muB": {"cell": 1.0, "Mo144": 0.8}, "gap_eV": {"r²SCAN+rVV10": 0.58, "HSE06-D3(BJ)": 1.75}, "dipole_e_Å": -0.26}, {"state": "the products on the surface", "energy_eV": -0.36, "lengths_Å": {"H95–Cl146": 1.3, "Mo144–O94": 1.84, "O94–H95": 2.9, "Mo144–Cl146": 2.89}, "height_of_its_Mo_above_the_undisturbed_layer's_highest_heavy_atom_Å": -2.2, "bonded_neighbours_Å": {"O94": "Si79 1.64, Mo144 1.84", "H95": "Cl146 1.30", "Mo144": "O94 1.84, Cl147 2.23, Cl149 2.28, Cl145 2.33, Cl148 2.34, Cl146 2.89", "Cl146": "H95 1.30, Mo144 2.89"}, "bader_charges_e": {"O94": -1.31, "H95": 0.35, "Mo144": 2.24, "Cl146": -0.31}, "moments_muB": {"cell": 1.0, "Mo144": 0.77}, "gap_eV": {"r²SCAN+rVV10": 0.83, "HSE06-D3(BJ)": 2.02}, "dipole_e_Å": -0.54}, {"state": "the surface without what leaves", "energy_eV": -0.03, "lengths_Å": {"Mo144–O94": 1.8}, "height_of_its_Mo_above_the_undisturbed_layer's_highest_heavy_atom_Å": -2.2, "bonded_neighbours_Å": {"O94": "Si79 1.66, Mo144 1.80", "Mo144": "O94 1.80, Cl148 2.24, Cl145 2.26, Cl149 2.32, Cl147 2.32"}, "bader_charges_e": {"O94": -1.26, "Mo144": 2.23}, "moments_muB": {"cell": 1.0, "Mo144": 0.77}, "gap_eV": {"r²SCAN+rVV10": 0.76, "HSE06-D3(BJ)": 1.97}, "dipole_e_Å": -0.48}], "positions_Å": {"the reaction's top": "Si79 11.25 6.57 14.83; O94 11.64 5.32 15.83; H95 12.34 4.24 15.52; Mo144 12.16 5.00 17.73; Cl145 14.01 6.37 17.39; Cl146 13.22 3.21 16.07; Cl147 11.03 6.72 18.61; Cl148 10.31 3.63 17.92; Cl149 13.23 3.89 19.35"}}, {"sort": "an attack at the O that anchors the inhibitor, with a ligand going to the face's Si", "equation": "[C₅H₉O₂]* + MoCl₅ → Cl* + [C₅H₉O₂]MoCl₄"}], "not_searched": ["The clean face's reaction MoCl₅ → MoCl₄* + Cl* wasn't searched here."], "rates": {"celsius": [250, 400, 550], "gas_pressure_Pa": 10, "log10_collisions_with_a_site_per_second": [4.1, 4.1, 4.0], "the_whole_molecule": {"vibrations": "estimated", "entropy_of_adsorption_J_per_mol_K_at_400_C_and_1_bar": -185, "desorption": {"log10_prefactor_per_second_at_400_C": 17.5, "arrhenius_activation_energy_eV_at_400_C": {"r²SCAN+rVV10": 1.03, "rev-vdW-DF2": 0.86, "optB88-vdW": 1.18, "HSE06-D3(BJ)": 1.1}, "log10_rate_constant_per_second": {"r²SCAN+rVV10": [7.6, 9.8, 11.2], "rev-vdW-DF2": [9.2, 11.1, 12.2], "optB88-vdW": [6.1, 8.7, 10.3], "HSE06-D3(BJ)": [6.8, 9.2, 10.7], "spread": [3.1, 2.4, 1.9]}}, "log10_share_of_sites_taken_if_it_did_not_react": {"r²SCAN+rVV10": [-3.4, -5.7, -7.1], "rev-vdW-DF2": [-5.1, -7.0, -8.2], "optB88-vdW": [-2.0, -4.6, -6.2], "HSE06-D3(BJ)": [-2.7, -5.2, -6.7], "spread": [3.1, 2.4, 2.0]}}, "reactions": [{"equation": "O–H* + MoCl₅ → O–MoCl₄* + HCl", "vibrations": "calculated and from the clean face and estimated", "over_its_transition_state_from_the_bound_molecule": {"log10_prefactor_per_second_at_400_C": 13.2, "arrhenius_activation_energy_eV_at_400_C": {"r²SCAN+rVV10": 1.1, "rev-vdW-DF2": 1.06, "optB88-vdW": 1.07, "HSE06-D3(BJ)": 1.13}, "log10_rate_constant_per_second": {"r²SCAN+rVV10": [2.6, 5.0, 6.5], "rev-vdW-DF2": [3.0, 5.3, 6.7], "optB88-vdW": [2.9, 5.2, 6.7], "HSE06-D3(BJ)": [2.3, 4.7, 6.3], "spread": [0.7, 0.6, 0.4]}}, "log10_reverse_rate_constant_per_second": {"r²SCAN+rVV10": [7.7, 8.5, 9.0], "rev-vdW-DF2": [8.1, 8.8, 9.2], "optB88-vdW": [7.7, 8.5, 9.0], "HSE06-D3(BJ)": [7.2, 8.1, 8.7], "spread": [0.9, 0.7, 0.5]}, "desorption_of_its_by_product": {"log10_prefactor_per_second_at_400_C": 14.3, "arrhenius_activation_energy_eV_at_400_C": {"r²SCAN+rVV10": 0.23, "rev-vdW-DF2": 0.17, "optB88-vdW": 0.27}, "log10_rate_constant_per_second": {"r²SCAN+rVV10": [12.1, 12.6, 12.9], "rev-vdW-DF2": [12.7, 13.1, "at once"], "optB88-vdW": [11.7, 12.3, 12.7], "HSE06-D3(BJ)": ["at once", "at once", "at once"]}}, "log10_chance_that_a_colliding_molecule_reacts_before_it_leaves": {"r²SCAN+rVV10": [-4.9, -4.8, -4.7], "rev-vdW-DF2": [-6.2, -5.8, -5.5], "optB88-vdW": [-3.2, -3.5, -3.6], "HSE06-D3(BJ)": [-4.5, -4.5, -4.4], "spread": [3.0, 2.3, 1.9]}, "log10_rate_per_site_per_second_if_it_were_the_only_reaction": {"r²SCAN+rVV10": [-0.8, -0.7, -0.7], "rev-vdW-DF2": [-2.0, -1.7, -1.4], "optB88-vdW": [1.0, 0.6, 0.5], "HSE06-D3(BJ)": [-0.4, -0.4, -0.4], "spread": [3.0, 2.3, 1.9]}}, {"equation": "[C₅H₉O₂]* + MoCl₅ → Cl* + [C₅H₉O₂]MoCl₄, where the inhibitor's group is in square brackets", "vibrations": "estimated", "over_its_transition_state_from_the_bound_molecule": {"log10_prefactor_per_second_at_400_C": 13.2, "log10_rate_constant_per_second": {"r²SCAN+rVV10": [-9.8, -4.7, -1.4], "rev-vdW-DF2": [-9.6, -4.5, -1.3], "optB88-vdW": [-9.7, -4.6, -1.3], "HSE06-D3(BJ)": [-10.5, -5.2, -1.8], "spread": [0.9, 0.7, 0.5]}}, "log10_rate_per_site_per_second_if_it_were_the_only_reaction": {"r²SCAN+rVV10": [-13.2, -10.4, -8.5], "rev-vdW-DF2": [-14.7, -11.5, -9.5], "optB88-vdW": [-11.6, -9.2, -7.5], "HSE06-D3(BJ)": [-13.2, -10.4, -8.5], "spread": [3.1, 2.3, 2.0]}}]}}, "run_times": ["annealing of the layer with the learned potential PET-MAD and D3(BJ), 2 runs (143 to 157 atoms): 914 to 1,053 s each on 16 vCPUs (Intel Xeon).", "search for the precursor's poses on the layer with the learned potential PET-MAD and D3(BJ), 2 runs (149 to 163 atoms): 613 to 828 s each on 16 vCPUs (AMD EPYC).", "search for the precursor's reaction in the layer with the learned potential PET-MAD and D3(BJ), 4 runs (149 to 163 atoms): 2,224 to 3,401 s each on 16 vCPUs (AMD EPYC).", "r²SCAN+rVV10 relaxation of a molecule in the DFT code, with the learned potential PET-MAD choosing the steps, 2 runs (2 to 6 atoms): 15 to 104 s each on 8 vCPUs (AMD EPYC).", "r²SCAN+rVV10 single point of a molecule in the DFT code, with a search for lower electronic states, 2 runs (2 to 6 atoms): 16 to 59 s each on 8 vCPUs (AMD EPYC).", "r²SCAN+rVV10 relaxation, with the learned potential PET-MAD choosing the steps, 22 runs (128 to 163 atoms): 36 to 1,089 s each on 16 vCPUs (AMD EPYC, Intel Xeon).", "anneals by molecular dynamics, and relaxations with a learned potential, and not DFT, 6 runs (149 to 163 atoms): 58 to 186 s each on one shared H100.", "r²SCAN+rVV10 single point, with a search for lower electronic states, 16 runs (128 to 163 atoms): 137 to 1,050 s each on 16 vCPUs (AMD EPYC, Intel Xeon).", "r²SCAN+rVV10 search for a saddle in the DFT code, with the learned potential PET-MAD choosing the steps, 7 runs (149 to 163 atoms): 238 to 2,407 s each on 16 vCPUs (AMD EPYC, Intel Xeon).", "r²SCAN+rVV10 relaxation of a molecule in the DFT code, with the learned potential PET-MAD choosing the steps, 4 runs (21 atoms): 114 to 282 s each on 16 vCPUs (AMD EPYC, Intel Xeon).", "r²SCAN+rVV10 single point of a molecule in the DFT code, with a search for lower electronic states, 4 runs (21 atoms): 36 to 296 s each on 16 vCPUs (AMD EPYC, Intel Xeon).", "rev-vdW-DF2 single point, with a search for lower electronic states, 2 runs (143 to 157 atoms): 147 to 194 s each on 16 vCPUs (Intel Xeon).", "optB88-vdW single point, with a search for lower electronic states, 2 runs (143 to 157 atoms): 43 to 46 s each on 16 vCPUs (AMD EPYC).", "HSE06-D3(BJ) single point, with a search for lower electronic states, 2 runs (143 to 157 atoms): 329 to 343 s each on 16 vCPUs (Intel Xeon).", "rev-vdW-DF2 single point of a molecule in the DFT code, with a search for lower electronic states, 2 runs (2 to 6 atoms): 15 to 35 s each on 8 vCPUs (AMD EPYC).", "optB88-vdW single point of a molecule in the DFT code, with a search for lower electronic states, 2 runs (2 to 6 atoms): 11 to 36 s each on 8 vCPUs (AMD EPYC).", "HSE06-D3(BJ) single point of a molecule in the DFT code, with a search for lower electronic states (6 atoms): 16 s on one H200.", "HSE06-D3(BJ) single point of a molecule in the DFT code, with a search for lower electronic states (2 atoms): 14 s on 8 vCPUs (AMD EPYC).", "rev-vdW-DF2 single point of a molecule in the DFT code, with a search for lower electronic states, 2 runs (21 atoms): 35 to 158 s each on 16 vCPUs (AMD EPYC, Intel Xeon).", "optB88-vdW single point of a molecule in the DFT code, with a search for lower electronic states, 2 runs (21 atoms): 55 to 71 s each on 16 vCPUs (Intel Xeon).", "HSE06-D3(BJ) single point of a molecule in the DFT code, with a search for lower electronic states, 2 runs (21 atoms): 44 to 163 s each on 16 vCPUs (AMD EPYC, Intel Xeon).", "rev-vdW-DF2 single points on 7 structures in the DFT code, with a search for lower electronic states, 2 runs (149 to 163 atoms): 509 to 548 s each on 16 vCPUs (AMD EPYC).", "optB88-vdW single points on 7 structures in the DFT code, with a search for lower electronic states, 2 runs (149 to 163 atoms): 511 to 1,529 s each on 16 vCPUs (AMD EPYC, Intel Xeon).", "HSE06-D3(BJ) single points on 7 structures in the DFT code, with a search for lower electronic states (163 atoms): 4,357 s on 16 vCPUs (Intel Xeon).", "r²SCAN+rVV10 force constants by finite differences in the DFT code, 4 runs (143 to 163 atoms): 195 to 4,692 s each on 16 vCPUs (Intel Xeon).", "r²SCAN+rVV10 force constants by finite differences in the DFT code (6 atoms): 446 s on 8 vCPUs (AMD EPYC).", "search for a free molecule's chelates with the learned potential PET-MAD and D3(BJ), 2 runs (21 atoms): 50 to 53 s each on 8 vCPUs (AMD EPYC, Intel Xeon).", "HSE06-D3(BJ) single points on 7 structures in the DFT code, with a search for lower electronic states (149 atoms): 171 s on one H100."]}